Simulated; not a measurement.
{"formula": "Y2CoAl4Ge2", "space_group": "I4/mmm", "property": "phonon-limited electrical resistivity", "method": {"name": "Harmonic phonons and their coupling to the electrons by linear response in r²SCAN, without spin–orbit coupling, and then the Boltzmann equation, whose result our own script scales to the converged plasma energy", "program": "dft", "known_error": "In our tests it gave 0.35 to 1.6 times the measured resistivities of 37 compounds, and typically 0.85 times."}, "notes": ["The mesh of phonons stands for a supercell 12 Å wide. The electrons' smearing of 0.4 eV, with which the phonons were calculated, can hide a weak charge-density wave. For the sums over the Fermi surface, the phonons and their coupling were interpolated onto a much denser mesh.", "The resistivity that is given without an axis is the inverse of the conductivity's mean over directions, the mean free path is a mean too, and the plasma energy a root mean square.", "In our tests on 20 superconductors, λ in r²SCAN was typically 1.5 times the value inferred from experiment."], "caution": "Some of these results are doubtful; see the notes after them.", "structure": {"cell": {"a": 4.114, "c": 19.446}, "sites": [["Y", "4e", 0, 0, 0.1841], ["Co", "2a", 0, 0, 0], ["Al", "8g", 0, 0.5, 0.0653], ["Ge", "4e", 0, 0, 0.3374]], "relaxed_in": "r²SCAN", "starting_structure": "a calculated one, made by putting other elements into a structure from the Materials Project or the Crystallography Open Database and relaxing it with the learned potential PET-OMat"}, "values": {"resistivity_300K_microohm_cm": 21, "resistivity_by_axis_300K_microohm_cm": {"a": 16, "c": 78}, "resistivity_rise_300K_percent_per_K": 0.37, "resistivity_77K_microohm_cm": 2.7, "resistivity_of_8nm_wire_along_best_of_three_axes_300K_microohm_cm": 33, "current_weighted_mean_free_path_300K_nm": 15, "drude_lifetime_300K_fs": 25, "electronic_thermal_conductivity_by_wiedemann_franz_300K_W_per_m_K": 35, "plasma_energy_eV": 3.0, "plasma_energy_by_axis_eV": {"a": 3.5, "c": 1.6}, "root_mean_square_fermi_speed_1e6_m_per_s": 0.57, "states_of_both_spins_at_fermi_level_per_eV_per_atom": 0.2, "electron_phonon_coupling_lambda": 0.16, "transport_electron_phonon_coupling": 0.17, "phonon_energy_below_which_half_of_the_transport_coupling_lies_meV": 20, "phonon_energy_below_which_half_of_the_resistivity_at_77K_lies_meV": 18}, "ground_state": {"method": "r²SCAN", "program": "dft", "energy_above_hull_meV_per_atom": 0, "magnetic_order": "none"}, "notes_on_the_results": {"notes": ["In μΩ cm, the resistivity is 1207 times the transport coupling, λ_tr, over the square of the plasma energy in eV, times 0.94 for how fully 300 K excites the phonons, and times 0.99 for the rest: the current favours the states that scatter least, and the bands change within kT of the Fermi level. The rise with temperature and the value at 77 K are by Ziman's formula, which at 77 K lay 10 to 80% above the full Boltzmann equation in our tests.", "The wire is a square one along a, the best of three directions at right angles, whose walls scatter every electron diffusely. Wires in other directions may differ: in our two tests on cubic metals, they gave up to 7% more in NiAl, and about twice as much in ReO₃.", "The mean free path isn't scaled to the converged plasma energy, and its convergence with the mesh for the Fermi surface wasn't checked. With an eighth of the points on the mesh for the Fermi surface, the resistivity comes out within 1%, and the wire's differs by under 1%. The full mesh's density of states is within 3% of the converged one. The phonons' own mesh wasn't refined. The phonons were calculated directly at none of the wavevectors that would double the primitive cell, so an instability there could be missed."]}, "run_times": {"this_property": ["r²SCAN single point, 2 runs (9 atoms): 6 s (64 k-points) and 15 s (576 k-points) on 4 vCPUs (Intel Xeon).", "r²SCAN relaxation (9 atoms, 243 k-points, 4 steps): 21 s on 4 vCPUs (Intel Xeon).", "r²SCAN DFPT electron–phonon coupling with its ground state, Boltzmann resistivity and Eliashberg equations (9 atoms, 243 k-points, 9-point q-mesh, 4,608-point fine k- and q-mesh): 22 min on 60 vCPUs (Intel Xeon).", "Together these used 22 vCPU-hours."]}}